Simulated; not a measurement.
{"formula": "KNaAuP", "space_group": "P2_1/m", "property": "spin–orbit splittings at the band edges", "method": {"name": "r²SCAN with spin–orbit coupling", "program": "dft", "known_error": "In our tests on 11 semiconductors with no atom heavier than tellurium, r²SCAN's split-off energies were typically 5% under the measured ones (in Carrier and Wei, arXiv:cond-mat/0403409), while its gaps are usually too narrow, and its spin splittings have had only one test against measurement (Sakano et al., arXiv:1205.3005)."}, "notes": ["The bands, and so the gap, were made self-consistent with spin–orbit coupling, with no atom moved.", "The crystal has an inversion, which with time reversal keeps every level twofold, so no band's spins are split.", "Coordinates of k are in the reciprocal axes of the conventional cell.", "The remaining notes are on the crystal's structure and ground state.", "With spin–orbit coupling a gap in r²SCAN+rVV10 is usually too narrow, so it needn't be nearer the real one than the gap without."], "caution": "The crystal's structure or ground state is in some doubt; see the notes after the results.", "structure": {"cell": {"a": 5.662, "b": 5.804, "c": 6.088, "beta": 104.52}, "sites": [["K", "2e", 0.4559, 0.25, 0.8224], ["Na", "2e", 0.8218, 0.25, 0.4924], ["Au", "2a", 0, 0, 0], ["P", "2e", 0.2414, 0.25, 0.2854]], "relaxed_in": "r²SCAN+rVV10", "starting_structure": "a calculated one from the Open Quantum Materials Database"}, "values": {"r²SCAN_gap_without_the_coupling_eV": 0.85, "r²SCAN_gap_with_the_coupling_eV": 0.75, "valence_top_at": "zone-boundary point k = (0.5, 0, −0.5)", "conduction_bottom_at": "Γ", "valence_spin_splitting_meV": 0, "valence_spin_splitting_coefficient_α_eV_Å": 0, "conduction_spin_splitting_meV": 0, "conduction_spin_splitting_coefficient_α_eV_Å": 0}, "ground_state": {"method": "r²SCAN+rVV10", "program": "dft", "energy_above_hull_meV_per_atom": 23, "magnetic_order": "none"}, "notes_on_the_results": {"notes": ["Without the coupling, neither edge is a threefold level that lies clear of the other bands, so no split-off energy is given.", "The remaining notes are on the crystal's structure and ground state.", "At its size, the gap in r²SCAN+rVV10 is typically 20 to 40% too narrow, by our tests, and can be under half the real one."]}, "run_times": {"this_property": ["r²SCAN single point, 2 runs (8 atoms): 7 s (200 k-points) and 11 s (48 k-points) on 4 vCPUs.", "r²SCAN single point with band energies (8 atoms, 120 k-points, bands at 220 k-points): 9 s on 16 vCPUs (Intel Xeon).", "r²SCAN single point with band energies (8 atoms, 120 k-points, bands at 35 k-points): 19 s on 4 vCPUs (Intel Xeon).", "r²SCAN+SOC single point with band energies (8 atoms, 80 k-points, with a search for the band edges over many further k-points): 18 s on 16 vCPUs (Intel Xeon).", "Together these used 9.7 vCPU-minutes."]}}